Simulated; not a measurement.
{"formula": "TiSi", "space_group": "Pnma", "property": "pair of antisites", "of": {"defect": "Si and Ti on each other's sites", "charge": 0}, "method": {"name": "r²SCAN supercell, relaxed in a fixed cell", "program": "dft", "known_error": "It wasn't checked against measurement; in seven tests a larger cell changed it by up to 0.34 eV, and may change it by more where the two atoms aren't neighbours or leave their sites."}, "notes": ["Two nearby atoms of unlike elements, from among Si and Ti, were exchanged in a supercell of 64 atoms that repeats every 10.0 Å, and all atoms were relaxed in the fixed cell."], "structure": {"cell": {"a": 6.513, "b": 3.628, "c": 4.99}, "sites": [["Ti", "4c", 0.1759, 0.25, 0.1282], ["Si", "4c", 0.044, 0.25, 0.6449]], "relaxed_in": "r²SCAN", "starting_structure": "a calculated one from the Materials Project"}, "values": {"energy_to_exchange_two_nearby_atoms_eV": 4.79}, "ground_state": {"method": "r²SCAN", "program": "dft", "energy_above_hull_meV_per_atom": 0, "magnetic_order": "none"}, "notes_on_the_results": {"notes": ["The cheapest pair is Si–Ti (2.56 Å), whose exchange takes 4.79 eV.", "The mean distance to the atoms that were nearest to each site goes from 2.52 to 2.72 Å with Ti on Si's site and from 2.62 to 2.53 Å with Si on Ti's site. The distances that shorten by 0.4 Å or more, to under 3.6 Å, are 2 Si–Ti from 3.23 to 2.58 Å, 1 Si–Ti from 3.48 to 2.74 Å, 1 Si–Ti from 3.42 to 2.93 Å, 2 Si–Ti from 4.02 to 3.21 Å, 2 Si–Ti from 4.09 to 3.52 Å and 1 Si–Si from 4.35 to 3.48 Å. Besides, 1 Si and 1 Ti move by 0.9 Å.", "The exchanged atoms' moments: Ti +0.6 μB, against +0.0 on its own site. Each is counted in a sphere whose size follows the atom's shortest bond, so part of a change can come from that. It has a moment of 1.07 μB.", "A learned potential (PET-OMat) gave DFT its first guesses, and found no other low minimum by pushing the atoms around this pair, leaving aside any in which it goes back. Also relaxed: Si–Ti (2.57 Å), 0.12 eV higher; Si–Ti (2.72 Å), 0.76 eV higher. A further pair was relaxed only with that potential, which puts Si–Ti (2.76 Å) higher, though it can misrank them."]}, "run_times": {"this_property": ["The learned potential PET-OMat, relaxations of a supercell with an antisite pair (64 atoms, 4 defect positions): 40 s on 16 vCPUs (AMD EPYC).", "r²SCAN relaxation in a fixed cell, 5 runs (64 atoms, 3×3×3 k-mesh): from 3.3 min (4 steps) to 14 min (spin-polarised, 4 steps) on 16 vCPUs, summing to 41 min.", "r²SCAN single point, 7 runs (64 atoms): from 2.0 min (3×3×3 k-mesh, spin-polarised) to 24 min (144 k-points, spin-polarised) on 16 vCPUs (AMD EPYC), summing to 52 min.", "r²SCAN single point, 2 runs (8 atoms): 6 s (216 k-points) and 21 s (1,152 k-points) on 4 vCPUs (AMD EPYC).", "Together these used 25 vCPU-hours.", "Its runs, timed or not, include those on the perfect crystal."]}}